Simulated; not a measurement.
{"formula": "Sc2Zr2Rh3", "space_group": "R-3m", "property": "orbital make-up of the electronic states", "method": {"name": "r²SCAN, with Löwdin's projections of the states", "program": "our DFT code", "known_error": "In our tests on 61 crystals, our DFT code and VASP agreed within 0.05 eV on a centre and 1 point on a share nine times in ten, but another choice of orbitals often changes a share by 10 to 60% of itself, and typically moves a centre by 0.1 eV, or by 0.3 for an early metal's d and 0.7 for a metal's p."}, "notes": ["Our DFT code projects the states on free atoms' orbitals, made orthogonal by Löwdin's method, and our own script averages over energy, so counts and shares are approximate.", "A shell's centre is the mean energy of the middle 80% of its filled states, over all its element's atoms, and its marks are the means around their 10% and 90% points. Its count includes its share of the bonds, so a formally empty shell has one too.", "Energies are from the Fermi level, and states are counted down to −12 eV, or −17 for Sc 3d and Zr 4d. A shell may have gaps between its marks, so its centre is a mean and needn't be a level. Weight in a distant band can pull a mark far out, and the centre too.", "Densities of states are of both spins, and are converged to about 5%, except beside narrow peaks and in dips. Those at the Fermi level are averaged over about 0.1 eV, so beside a steep edge they take in its tail.", "The rest of the states lies in shells that aren't named, such as most elements' outer s, or in no orbital, as between the atoms. Most metals' empty p shells aren't projected on, so their neighbours' counts and shares take in part of that weight.", "The d shell of Sc is wide enough to take in part of the neighbours' states, so its weight in the filled states and at the Fermi level can be too high."], "values": {"filled_shells": {"Sc 3d": {"electrons_per_atom": 1.7, "centre_eV": -1.98, "lower_mark_eV": -3.9, "upper_mark_eV": -0.4}, "Zr 4d": {"electrons_per_atom": 2.9, "centre_eV": -2.81, "lower_mark_eV": -4.5, "upper_mark_eV": -0.5}, "Rh 4d": {"electrons_per_atom": 8.3, "centre_eV": -3.16, "lower_mark_eV": -4.3, "upper_mark_eV": -1.9}}, "states_at_the_fermi_level_per_eV_per_atom": 0.49, "mean_states_per_eV_per_atom_in_ranges_from_the_fermi_level": {"−1.5 to 0 eV": 0.53, "−0.3 to 0 eV": 0.49, "0 to 0.3 eV": 0.39, "0 to 1.5 eV": 1.16}, "shares_at_the_fermi_level_percent": {"Zr 4d": 36, "Sc 3d": 28, "Rh 4d": 14, "the rest": 22}, "states_at_the_fermi_level_per_eV_per_atom_of_its_element": {"Sc 3d": 0.47, "Zr 4d": 0.62, "Rh 4d": 0.16}}, "structure": {"cell": {"a": 4.552, "c": 22.451}, "sites": [["Sc", "6c", 0, 0, 0.1288], ["Zr", "6c", 0, 0, 0.3796], ["Rh", "3a", 0, 0, 0], ["Rh", "6c", 0, 0, 0.2543]], "relaxed_in": "r²SCAN", "starting_structure": "a calculated one from the Alexandria database"}, "ground_state": {"method": "r²SCAN", "program": "our DFT code", "energy_above_hull_meV_per_atom": 58, "magnetic_order": "none"}, "notes_on_the_results": {"notes": ["Within 1.5 eV of the Fermi level the density of states, per eV and atom and averaged over about 0.1 eV, is highest (1.91) at +1.45 eV. Within 1.5 eV of the Fermi level it is lowest (0.36) at +0.15 eV."]}, "run_times": {"this_property": ["Our DFT code, r²SCAN single point with density of states (7 atoms, 9×9×9 k-mesh, 17×17×17 k-mesh for the density of states): 31 s on 16 vCPUs (AMD EPYC)."]}}